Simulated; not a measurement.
{"formula": "Cs2Pa(BO3)2", "space_group": "R-3m", "property": "band gap", "method": {"name": "HSE06, without phonons or spin–orbit coupling", "program": "our DFT code", "known_error": "We have no test on such magnets, and in our tests on four magnetic dioxides of actinides HSE06 missed the measured gap by 0.3 eV on average."}, "notes": ["Whether the gap is direct is judged in the zone of the magnetic cell, which is twice as large as the crystal's primitive cell and folds its bands.", "Spin–orbit coupling, which is left out, splits a partly filled f shell, and may change this gap markedly.", "The remaining notes are on the crystal's structure and ground state.", "Few compounds of Pa have been made, so a missing competing phase is likelier than usual.", "A partly filled 5f shell has several states in r²SCAN, and a calculation can end in one that is up to 0.1 eV per atom above the lowest, with another gap and another ranking of the magnetic orders.", "r²SCAN puts the filled 5f levels of protactinium too high and the empty ones too low, so the real gap may be much wider than r²SCAN's, as it was by 1.5 to 2 eV in our tests of three dioxides.", "r²SCAN can choose the wrong magnetic order, or give one to a crystal that really has none."], "caution": "The crystal's structure or ground state is in some doubt; see the notes after the results.", "structure": {"cell": {"a": 5.626, "c": 20.528}, "sites": [["Cs", "6c", 0, 0, 0.2117], ["Pa", "3a", 0, 0, 0], ["B", "6c", 0, 0, 0.3965], ["O", "18h", 0.1419, 0.8581, 0.6029]], "relaxed_in": "r²SCAN", "starting_structure": "a calculated one from the Alexandria database"}, "values": {"band_gap_eV": 2.91, "gap_type": "indirect", "least_direct_gap_eV": 2.96, "band_gap_with_spin_orbit_eV": null, "sizes_of_the_largest_moments_within_atomic_spheres_μB": {"Pa": 0.8}}, "ground_state": {"method": "r²SCAN", "program": "our DFT code", "energy_above_hull_meV_per_atom": 8, "band_gap_eV": 1.3, "band_gap_with_spin_orbit_eV": 1.17, "magnetic_order": "antiferromagnetic", "kind_of_order_is_decided_in_this_method": false}, "repeats": [{"of": "relaxation and ground state", "report": ["Where the record gives no value, any figure that this repeat has for it isn't a value either.", "VASP relaxed Cs₂Pa(BO₃)₂ again in r²SCAN, from our DFT code's structure but with its own starting spins, with VASP's own PAW files and energies of the elements. Our DFT code's values are in brackets.", "It has space group R-3m, with a = 5.624 Å (5.626 Å), c = 20.557 Å (20.528 Å), and no atom shifted by more than 0.002 Å within the cell.", "Formation energy: −2.809 eV per atom (−2.804).", "Volume: 17.06 Å³ per atom (17.05).", "Gap in HSE06: 2.83 eV (2.91).", "Gap in r²SCAN: 1.22 eV (1.30).", "Net moment: 1.00 μB per formula unit (0.00).", "Largest site moment: 0.81 μB (0.79).", "Magnetism: undecided, since the lowest states are too close to rank with confidence. One has opposed spins and no net moment, and the results here are for another, which is ferromagnetic, with a net moment of 1.00 μB per formula unit (μ₀M = 0.062 T). The moments within atomic spheres, whose radii are about 0.4 of each atom's shortest bond and so grow with it, are Pa 0.81 μB.", "No state is clearly lower than this one, of those found from five collinear starts. On the structure relaxed from parallel spins, rougher runs with fewer k-points give the states these energies in meV per Pa, by the share of Pa–Pa pairs that are opposed: 2/3 at 5.62 Å and 1/3 at 7.58 Å, −1.0; none at 5.62 Å and all at 7.58 Å, −0.7; parallel, 0; 2/3 at 5.62 Å and 2/3 at 7.58 Å, +0.7. With the full k-points, and relaxed only where that promised a gain, the best other state lies 0.6 meV per Pa lower. That is within these runs' error, and here parallel spins are shown. The gap depends on the order: in r²SCAN and on the same k-points, the other state, with opposed spins and no net moment, has a gap that is 0.18 eV wider. The list leaves out the state without moments, which lies at +580."], "run_times": {"this_calculation": ["The learned potential PET-OMat, finite-difference Hessian to precondition DFT's relaxation (11 atoms): 8 s on 4 vCPUs (AMD EPYC)."]}}, {"of": "a hybrid functional", "report": ["Where the record gives no value, any figure that this repeat has for it isn't a value either.", "VASP repeated HSE06 on the ground state's structure, at the same band edges, and found a gap of 2.85 eV. It ran on a coarse k-mesh. Its gap is corrected by the change in our DFT code's from that mesh to a finer one, which is under 0.01 eV and is included in that figure.", "Moments in HSE06: Pa 0.81 (0.79 before) μB, with a net moment of 0.00 μB per formula unit."], "run_times": {"this_calculation": ["Our DFT code, HSE06 single point with band energies (22 atoms, 6 k-points, bands at 2 k-points, spin-polarised): 58 s on 16 vCPUs (AMD EPYC)."]}}], "notes_on_the_results": {"notes": ["HSE06 with spin–orbit coupling isn't set up here for magnets. The change that the coupling makes in r²SCAN would leave a gap of 2.78 eV, but what it does to this partly filled shell there needn't hold in HSE06.", "The remaining notes are on the crystal's structure and ground state.", "The ground state's moments on protactinium are the spins alone, without the orbital moments that spin–orbit coupling brings. The real moments on protactinium, and their order, may be quite different, or they may vanish.", "The magnetic order is undecided, since the lowest states are too close to rank with confidence.", "The gap depends on the order: in r²SCAN and on the same k-points, another state, with a net moment of 1.0 μB per formula unit, has a gap that is 0.15 eV narrower."]}, "run_times": {"this_property": ["Our DFT code, HSE06 single point with band energies, 2 runs (22 atoms, 24 k-points, bands at 6 k-points, spin-polarised): 7.4 to 8.6 min each on 16 vCPUs (Intel Xeon).", "Our DFT code, PBEsol+U single point, 2 runs (22 atoms, 9 k-points, spin-polarised): 19 s each on 4 vCPUs (Intel Xeon).", "Our DFT code, PBEsol+U search for the lowest filling of the orbitals (22 atoms, 9 k-points, spin-polarised, light settings): 10 s on 4 vCPUs (Intel Xeon).", "Together these used 4.3 vCPU-hours."]}}